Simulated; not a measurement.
{"formula": "La6GaSb2", "space_group": "P-62m", "property": "a calculation that gave no result", "of": {"calculation": "a Mössbauer calculation", "settings": {"element": "Sb"}}, "method": {"name": "a Mössbauer calculation, for the crystal as relaxed in r²SCAN+rVV10", "program": "dft"}, "notes": ["The remaining notes are on the crystal's structure and ground state.", "r²SCAN+rVV10 can give a metal moments that are too large, or that the real one lacks, and can choose the wrong order."], "structure": {"cell": {"a": 8.661, "c": 4.552}, "sites": [["La", "3f", 0.4118, 0, 0], ["La", "3g", 0.7544, 0, 0.5], ["Ga", "1a", 0, 0, 0], ["Sb", "2d", "1/3", "2/3", 0.5]], "relaxed_in": "r²SCAN+rVV10", "starting_structure": "a calculated one from the Alexandria database"}, "ground_state": {"method": "r²SCAN+rVV10", "program": "dft", "energy_above_hull_meV_per_atom": 1, "magnetic_order": "ferromagnetic"}, "notes_on_the_results": {"notes": ["The electrons settled in another state when they were calculated again."]}, "run_times": {"this_calculation": ["r²SCAN+rVV10 single point with electric field gradients, 2 runs (9 atoms, 1,800 k-points, spin-polarised): 4.7 to 6.0 min each on 16 vCPUs (AMD EPYC)."]}}